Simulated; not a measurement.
{"formula": "NiSi", "space_group": "Pnma", "property": "dilute substitutional solute", "of": {"solute": "La"}, "method": {"name": "r²SCAN supercell, relaxed in a fixed cell and corrected for its strain", "program": "dft", "known_error": "In pure non-magnetic metals, plain r²SCAN missed 22 measured heats of solution by 0.13 eV on average and up to 0.5, 32 changes of volume by 0.6 Å³ and up to 3.8, with transition metals' the worst, and 18 bindings with a vacancy by 0.07 eV and up to 0.2, and all three heats at saturation were 0.3 to 0.7 eV too high; no compound was checked."}, "notes": ["One atom of La took the place of one of Si or Ni in a supercell of 64 atoms that repeats every 10.1 Å, and the atoms were relaxed in the fixed cell. Each of two unlike sites was calculated.", "No site between the atoms was calculated. Each relaxation kept its starting symmetry, so a lower form with less would have been missed. Zero-point motion and the entropy of vibrations are left out."], "caution": "The crystal's structure or ground state is in some doubt; see the notes after the results.", "values": {"replaces": "Si", "heat_of_solution_from_its_element_eV": 2.16, "chemical_potential_of_the_replaced_atom_for_that_heat_from_its_element_eV": -0.31, "heat_of_solution_at_saturation_eV": 4.29, "change_of_volume_Å3_per_solute_atom": 19.4}, "structure": {"cell": {"a": 5.104, "b": 3.354, "c": 5.558}, "sites": [["Ni", "4c", 0.0078, 0.25, 0.1888], ["Si", "4c", 0.1787, 0.25, 0.5841]], "relaxed_in": "r²SCAN", "starting_structure": "a measured one from the Crystallography Open Database"}, "ground_state": {"method": "r²SCAN", "program": "dft", "energy_above_hull_meV_per_atom": 0, "magnetic_order": "none"}, "notes_on_the_results": {"notes": ["Its heat of solution on Si is 2.16 eV, counted from double hcp La (space group P6_3/mmc). That is for the growth of the host that favours the solute most, with a chemical potential, counted from the element at 0 K, of −0.31 eV for Si, in equilibrium with solid Ni₂Si from the Materials Project. It would be 4.23 eV on Ni, in the growth that favours each. At saturation the heat on Si is 4.29 eV, with chemical potentials, counted from the elements at 0 K, of −2.11 eV for La and −0.29 eV for Si, in equilibrium with solid LaNi₅Si₃ from Alexandria and solid La₂Ni₃Si₅ (structure by analogy). The higher that is, the less dissolves.", "Relaxing moves the nearest atoms: 6 Ni by 0.13 to 0.38 Å outwards; 2 Si by 0.19 Å outwards on average. By the cell's stress and the host's bulk modulus, each atom of La would swell the crystal by 19.4 Å³, or 163% of a mean atom's volume. For the fixed cell's strain, 0.19 eV has been taken off its energy there. For so large a misfit, larger cells changed the heats by up to 0.2 eV in our tests. No moment was put on the solute.", "The remaining notes are on the crystal's structure and ground state.", "Learned potentials relaxed some other structures of this formula and put them higher, and DFT didn't calculate them, so one may still be lower."]}, "run_times": {"this_property": ["Choice of a supercell: 2 s on 16 vCPUs (Intel Xeon).", "r²SCAN single point, 6 runs: from 8 s (8 atoms, 1,536 k-points) to 4.0 min (64 atoms, 192 k-points) on 16 vCPUs (AMD EPYC), summing to 10 min.", "r²SCAN single point (8 atoms, 1,536 k-points): 13 s on 4 vCPUs (AMD EPYC).", "r²SCAN relaxation in a fixed cell, 4 runs (64 atoms, 3×3×3 k-mesh): from 57 s (5 steps) to 2.5 min (13 steps) on 16 vCPUs (AMD EPYC), summing to 5.7 min.", "Together these used 4.3 vCPU-hours.", "Its runs, timed or not, include those on the perfect crystal, but not any shared ones behind its elements' energies and its competing phases."]}}